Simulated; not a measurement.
{"formula": "RbK2NaH4", "space_group": "Cmcm", "property": "relaxed structure and formation energy", "method": {"name": "r²SCAN", "program": "dft", "known_error": "On compounds other than oxides and halides in our tests, it missed measured formation enthalpies by 0.06 eV per atom and volumes by 1.6% on average. Its competing phases and elements may have used any of our builds. Put on one zero, their energies agreed within 0.13 meV per atom in nine of ten, but about one magnetic run in fifty ended in another state."}, "notes": ["A learned potential took the relaxation's first steps, and DFT finished it. No distortion of lower symmetry was looked for, except any that an order of spins or orbitals brings, so the crystal may be unstable against one.", "The hull is built from a list of measured and predicted phases of these elements, in the same method. Most of those were relaxed by a learned potential and then loosely by DFT, which in a few left the potential's cell as it was.", "The formation energy leaves out zero-point energy, which matters with so much hydrogen.", "A label such as H1 counts that element's sites, in the structure's order.", "The formation energy is relative to bcc Rb, bcc K, bcc Na and H₂ molecules.", "Our list of phases has no other structure of this formula, so none was compared.", "The gap in r²SCAN is typically 20 to 30% too narrow, by our tests."], "structure": {"cell": {"a": 3.974, "b": 13.38, "c": 13.58}, "sites": [["Rb", "4c", 0, 0.1151, 0.25], ["K", "8f", 0, 0.3686, 0.04], ["Na", "4c", 0, 0.8473, 0.25], ["H", "4a", 0, 0, 0], ["H", "4c", 0, 0.4326, 0.25], ["H", "8f", 0, 0.2594, 0.6265]], "relaxed_in": "r²SCAN", "before_relaxation": {"source": "a calculated one from the Alexandria database", "space_group": "Cmcm", "cell": {"a": 3.957, "b": 13.331, "c": 13.562}, "sites": [["Rb", "4c", 0, 0.1157, 0.25], ["K", "8f", 0, 0.3685, 0.0397], ["Na", "4c", 0, 0.8477, 0.25], ["H", "4a", 0, 0, 0], ["H", "4c", 0, 0.4345, 0.25], ["H", "8f", 0, 0.2596, 0.6263]]}}, "values": {"formation_energy_eV_per_atom": -0.249, "energy_above_hull_meV_per_atom": 33, "cohesive_energy_eV_per_atom": 1.86, "band_gap_eV": 3.73, "gap_is_direct": true, "least_direct_gap_eV": 3.73, "density_g_per_cm3": 1.75, "volume_Å3_per_atom": 22.56, "magnetic_order": "none", "dimensions_of_bonding": 3, "is_polar": false, "nearest_neighbours_Å": {"Na–H": 2.2, "K–H": 2.69, "Rb–H": 3.09}, "neighbours": {"Rb": "6 H (4 at 3.09 and 2 at 3.15 Å) [distorted RbH₆ trigonal prism]", "K": "6 H at 2.69 to 2.98 Å [KH₆ octahedron, uneven bonds, angles 77 to 101°]", "Na": "4 H (2 at 2.20 and 2 at 2.29 Å) [NaH₄ tetrahedron, angles 99 to 120°]", "H1": "4 K at 2.71 Å", "H2": "2 Na at 2.29 Å (120° apart), 2 K at 2.98 Å and 2 Rb at 3.15 Å", "H3": "1 Na at 2.20 Å, 3 K (1 at 2.69 and 2 at 2.87 Å) and 2 Rb at 3.09 Å"}, "shortest_distances_of_other_pairs_Å": {"K–Na": 3.49, "Rb–Na": 3.58, "K–K": 3.68, "Rb–Rb": 3.97, "Na–Na": 3.97}, "lowest_mixture_of_other_formulas": [{"formula": "KH", "space_group": "Fm-3m", "share_of_atoms": 0.5, "formation_energy_eV_per_atom": -0.292, "structure_is_from": "the Materials Project"}, {"formula": "NaH", "space_group": "Fm-3m", "share_of_atoms": 0.25, "formation_energy_eV_per_atom": -0.288, "structure_is_from": "the Materials Project"}, {"formula": "RbH", "space_group": "Fm-3m", "share_of_atoms": 0.25, "formation_energy_eV_per_atom": -0.257, "structure_is_from": "the Materials Project"}], "energy_above_that_mixture_meV_per_atom": 33}, "notes_on_the_results": {"notes": ["Through its 4 H, Na shares corners with 2 Na (Na–H–Na 120°). That count leaves out Rb and K.", "No moments survive from a start with parallel spins.", "The band gap is direct, at Γ."]}, "run_times": {"relaxation_and_ground_state": ["The learned potential PET-MAD, first guess at the structure, which DFT may not use (16 atoms): 20 s on 4 vCPUs (AMD EPYC).", "r²SCAN single point (16 atoms, 24 k-points, spin-polarised): 17 s on 4 vCPUs (Intel Xeon).", "r²SCAN single point (16 atoms, 180 k-points): 16 s on 16 vCPUs (Intel Xeon).", "r²SCAN relaxation (16 atoms, 24 k-points, 4 steps): 17 s on 4 vCPUs (Intel Xeon).", "r²SCAN single point with band energies (16 atoms, 24 k-points, bands at 82 k-points): 5 s on 16 vCPUs (AMD EPYC).", "r²SCAN single point with band energies, 2 runs (16 atoms, 24 k-points): 15 s (bands at 14 k-points) and 16 s (bands at 29 k-points) on 4 vCPUs (Intel Xeon).", "Together these used 11 vCPU-minutes."]}}